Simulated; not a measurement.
{"property": "adsorption energy", "adsorbate": "SiH3(NMe2)", "adsorbate_name": "(dimethylamino)silane", "adsorbate_formula": "C2H9NSi", "surface": "bare anatase TiO₂(001)", "series": ["Adsorption of SiH3(NMe2) on bare TiO₂ and SrTiO₃, changing the form and face", "Adsorption of SiH3(NMe2) on anatase TiO₂(001), changing how the surface is ended"], "definition": "The energy of the slab with one adsorbate, less those of the relaxed clean slab and the free adsorbate, so that a negative one means binding. It has no zero-point, thermal or spin–orbit term.", "method": "Plane-wave PAW DFT, with a dipole correction and Gaussian smearing of 0.01 eV, extrapolated to none. r²SCAN+rVV10 relaxed the slabs at a cutoff of 570 eV with a shifted 2×2 mesh. rev-vdW-DF2, RPBE-D3, HSE06-D3 and ωB97M-V are self-consistent single points on those structures, at 510 eV (570 for ωB97M-V). D3 is the dftd3 library's, with zero damping for RPBE and Becke–Johnson damping for HSE06. The free adsorbate is in a box, at Γ, relaxed from a conformer that the learned potential OrbMol chose. The DFT code's cutoffs are the middle of a smooth edge, and its single points have its search for lower electronic states. The slab's runs have no spin, and that with the adsorbate was tested for a magnetic state.", "slab": "The slab was cut from the bulk crystal, with 4 trilayers, of which the lowest 2 are held. Its back is bare and relaxed. Its cell has 72 O and 36 Ti, and one adsorbate on one side, which is 0.78 per nm².", "search": "The learned potential PET-MAD with D3 and another learned potential proposed poses from 240 starts and 48 further moves. DFT took a few steps in 10 trials, and went on to relax 4. The search was for the whole molecule, and didn't look for its reactions, whose products may lie much lower. Starts were put in contact, so a barrier may lie between the gas and a structure here.", "known_errors": "Against 25 measured energies of small molecules on bare MgO, TiO₂ and ZnO, r²SCAN+rVV10 passed our check. It missed them by 0.12 eV on average (20% of their mean), always binding too strongly, and changes between like cases by 0.08 eV (23%). The other methods' errors in the energies were 9% in rev-vdW-DF2, 17% in RPBE-D3, 24% in HSE06-D3 and 19% in ωB97M-V. None of those adsorbates had Si, so this case counts as unchecked. In 76 adsorptions of molecules on silicon and, less often, its oxide and nitride, mostly weak ones, the mean differences from our values corrected to CCSD(T) were 8% (0.05 eV) for r²SCAN+rVV10, 10% for rev-vdW-DF2, 12% for ωB97M-V, 15% for RPBE-D3 and 17% for HSE06-D3. In 70 random cases, two searches that were at least as thorough as this one differed by over 0.05 eV in five (by up to 1.2 eV, or about 50%), and in a sixth only one of them found a minimum with the molecule whole. So a lower structure is missed in a few per cent or more. In 25 cases, 1.3 to 2 times the area moved the energy by 0.02 eV on average (1%), and 0.19 at most. In 27 cases on nine crystalline faces, a slab half as thick again moved it by 0.01 eV on average (1%) and 0.08 at most, but on rutile TiO₂(110) the thickness moved it by up to 0.3 eV (12%).", "notes": ["This slab is the plain cut, which leaves out any reconstruction of the real clean face. An adsorbate can open its strained Ti–O–Ti bridges.", "The energies here count from a higher, metastable form."], "adsorption_energy_eV": {"r²SCAN+rVV10": -2.34, "rev-vdW-DF2": -1.92, "RPBE-D3": -1.8, "HSE06-D3": -2.48, "ωB97M-V": -2.26}, "agreement": "The 5 functionals agree on the sign. They span 0.68 eV, or 29% of r²SCAN+rVV10's value.", "log10_of_the_desorption_rate_per_s": {"about": "Only an estimate, which takes the binding energy for the barrier. Its prefactor of 1e16 per second is assumed, and could be off by two or three powers of ten. Each 0.1 eV of error in the energy is about another, and r²SCAN+rVV10 mostly binds too strongly, so the true rate is probably higher, and may lie outside the range. A reaction may come first.", "150 °C": {"r²SCAN+rVV10": -12, "range_over_the_functionals": [-14, -5]}, "300 °C": {"r²SCAN+rVV10": -5, "range_over_the_functionals": [-6, 0]}}, "in_r²SCAN+rVV10": {"geometry": {"about": "A bond here is a distance within 0.4 Å of the sum of two covalent radii, or 0.3 Å with H.", "binding": "Its N is bonded to 1 Ti of the surface; its Si is bonded to 1 O of the surface; 1 of its H is bonded to 1 Ti of the surface.", "bonds_to_the_surface": {"adsorbate N (which had bonds to 2 C and 1 Si) to surface Ti (which had bonds to 5 O)": {"ang": [2.14], "bond_index_ICOBI": [0.48]}, "adsorbate Si (which had bonds to 3 H and 1 N) to surface O (which had bonds to 2 Ti)": {"ang": [1.66], "bond_index_ICOBI": [0.74]}, "adsorbate H (which had bonds to 1 Si) to surface Ti (which had bonds to 5 O)": {"ang": [1.84], "bond_index_ICOBI": [0.37]}}, "height_of_its_lowest_Si_over_the_outermost_O_ang": 1.59, "its_most_changed_bonds_free_and_adsorbed_ang": {"Si–H": [[1.483, 1.718], [1.496, 1.49], [1.483, 1.485]], "Si–N": [[1.717, 1.903]], "C–N": [[1.45, 1.477], [1.45, 1.468]]}, "angles_free_and_adsorbed_deg": {"at its bonded N": [[112.9, 120.3, 120.3], [109.2, 111.7, 115.5]]}, "largest_move_in_the_slab_but_for_H_ang": {"Ti": 0.33}, "shortest_distance_to_its_periodic_images_ang": 6.04}, "parts_of_the_energy_eV": {"straining_the_slab": 1.17, "straining_the_adsorbate": 2.74, "between_its_periodic_images_without_the_slab": 0.0, "joining_the_two_in_those_shapes": -6.25}, "rVV10's_term_within_the_whole_eV": -0.43, "bader_charges_e": {"net_on_the_adsorbate's_atoms": 0.34, "at_its_closest_bonds_before_and_after": {"adsorbate N (which had bonds to 2 C and 1 Si)": [-1.54, -1.39], "adsorbate Si (which had bonds to 3 H and 1 N)": [2.9, 2.99], "surface O (which had bonds to 2 Ti)": [-1.1, -1.47], "adsorbate H (which had bonds to 1 Si)": [-0.7, -0.6]}}, "dipole_of_the_free_adsorbate_debye": 1.03, "shift_of_the_vacuum_level_on_adsorption_eV": -0.19, "other_relaxed_structures": [{"binding": "Its N is bonded to 1 Ti of the surface; its Si is bonded to 1 O of the surface. Within the slab 1 Ti–O bond opened.", "closest_bonds": ["adsorbate N (which had bonds to 2 C and 1 Si) to surface Ti (which had bonds to 5 O), 2.11 Å", "adsorbate Si (which had bonds to 3 H and 1 N) to surface O (which had bonds to 2 Ti), 1.68 Å"], "energy_from_the_same_zero_eV": -2.08}, {"binding": "It is split into C2H8NSi (bonded to the surface's O) and H (bonded to the surface's Ti). Within the adsorbate 1 Si–H bond opened. Within the slab 1 Ti–O bond opened.", "energy_from_the_same_zero_eV": -1.9}], "structure": {"about": "In Å, from the slab's nearest atom, with z along the outward normal.", "cell_ang": [[11.325, 0.0, 0.0], [0.0, 11.325, 0.0], [0.0, 0.0, 29.0]], "adsorbate": ["Si -0.32 0.04 1.62", "H -1.71 0.06 2.13", "H -0.45 1.73 1.36", "H 0.72 0.39 2.63", "C 1.29 -2.17 2.25", "N -0.05 -1.84 1.72", "C -1.07 -2.59 2.46", "H 1.54 -3.21 2.02", "H 1.31 -2.03 3.33", "H 2.03 -1.51 1.81", "H -0.86 -3.66 2.43", "H -1.09 -2.26 3.51", "H -2.06 -2.42 2.03"], "nearest_atoms_of_the_slab": ["O 0.00 0.00 0.00", "Ti -0.06 1.96 -0.42", "Ti -0.05 -2.28 -0.38", "O -0.04 3.78 0.04", "O -0.04 -4.02 0.00", "O -1.94 1.88 -0.87", "O 1.80 -2.02 -0.85", "O 3.68 -0.05 0.03", "O -1.90 -1.99 -0.82", "Ti 3.72 -2.17 -0.52", "O -3.80 -0.05 0.01", "O 3.72 -3.83 0.05", "O -3.82 -3.82 0.05", "Ti -3.82 -2.17 -0.51", "O 1.82 1.89 -0.85", "Ti -3.83 1.61 -0.52", "Ti -0.05 -5.85 -0.59", "O -0.06 1.71 -2.45", "O 1.85 -5.73 -0.90"]}}, "orbital_levels_from_the_vacuum_eV": {"about": "A thin slab's edges differ from a thick crystal's, and may be those of either face. An empty level within 1.2 eV of the vacuum is left out.", "r²SCAN+rVV10": {"clean_slab_over_the_whole_zone": {"highest_filled": -6.82, "lowest_empty": -4.43}, "free_adsorbate": {"highest_filled": -5.36}, "clean_slab_on_the_mesh": {"highest_filled": -6.86, "lowest_empty": -4.22}, "with_the_adsorbate_on_the_mesh": {"highest_filled": -6.31, "lowest_empty": -4.04, "shares_of_those_on_the_adsorbate": [0.71, 0.0]}}, "HSE06": {"clean_slab_over_the_whole_zone": {"highest_filled": -7.5, "lowest_empty": -3.97}, "free_adsorbate": {"highest_filled": -6.06}, "clean_slab_on_the_mesh": {"highest_filled": -7.55, "lowest_empty": -3.75}, "with_the_adsorbate_on_the_mesh": {"highest_filled": -6.87, "lowest_empty": -3.58, "shares_of_those_on_the_adsorbate": [0.72, 0.0]}}}, "runs_below": "They are those on the slab with its adsorbate, and any that ran out of memory. The references' had like inputs, and are left out with their warnings. The first steps were stopped after six on purpose, which the DFT code can call a failure.", "run_times": ["relaxations with a learned potential, and not DFT (121 atoms): 41 s on one shared H100.", "search for poses with the learned potential PET-MAD-S 1.6.0 and D3 (121 atoms): 1,145 s on 16 vCPUs (Intel Xeon).", "r²SCAN+rVV10 first steps from several poses in the DFT code, 3 runs (121 atoms): 985 to 3,488 s each on 8 vCPUs (Intel Xeon).", "r²SCAN+rVV10 relaxation, 4 runs (121 atoms): 249 to 590 s each on 8 vCPUs (AMD EPYC, Intel Xeon).", "r²SCAN+rVV10 single point, 4 runs (121 atoms): 393 to 835 s each on 16 vCPUs (AMD EPYC, Intel Xeon).", "rev-vdW-DF2 and RPBE single points (121 atoms): 106 s on 8 vCPUs (AMD EPYC).", "HSE06 single point (121 atoms): 3,821 s on 16 vCPUs (Intel Xeon).", "run in the DFT code that needed more memory: 2,975 s on 16 vCPUs (Intel Xeon).", "ωB97M-V single point (121 atoms): 2,425 s on 32 vCPUs (Intel Xeon)."]}